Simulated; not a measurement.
{"formula": "ZnTe", "space_group": "P6_3mc", "property": "point defect", "of": {"defect": "Te vacancy"}, "method": {"name": "r²SCAN+rVV10 supercell at one k-point, searched from several starting structures in PBEsol, corrected for its size, and set against HSE06's band edges", "program": "VASP 6.6.1, with our DFT code for the band edges and the permittivity, and pydefect 0.10.1 for the correction", "known_error": "Seven anion vacancies' levels were 0.6 eV from measured ones on average; formation energies were 0.5 eV off for Schottky and Frenkel pairs, nearly all in halides, and a like calculation of neutral oxygen vacancies was 0.8 eV off."}, "notes": ["Charges from +2 to −4 were calculated, in a supercell of 48 atoms whose images lie 11.1 Å apart. There, at one mean-value k-point, away from Γ, VASP relaxed 21 defect structures with PBEsol, and then, with r²SCAN+rVV10, the best at each charge that the defect held. A relaxation stops, often at its first step in the second functional, once it is predicted to gain under 4 meV more in the first or 8 meV in the second, and that gain is counted. One that runs out of steps may have up to 50 meV left. The size correction (after Kumagai and Oba) uses a static permittivity of 9.8 to 10.3 by axis.", "The remaining notes are on the crystal's structure and ground state.", "A real form can lie above another if it is made at high pressure or temperature. DFT can also misrank two forms, as r²SCAN puts rutile above anatase, and hcp Co above bcc.", "The gap in r²SCAN+rVV10 is typically 20 to 30% too narrow, by our tests.", "With spin–orbit coupling a gap in r²SCAN+rVV10 is usually too narrow, so it needn't be nearer the real one than the gap without."], "caution": "Some of these results are doubtful; see the notes after them.", "structure": {"cell": {"a": 4.288, "c": 7.065}, "sites": [["Zn", "2b", "1/3", "2/3", 0], ["Te", "2b", "1/3", "2/3", 0.3732]], "relaxed_in": "r²SCAN+rVV10", "starting_structure": "a measured one from the Crystallography Open Database"}, "values": {"host_band_gap_eV": 2.34, "stable_charges": [2, 0, -2], "further_charges_may_be_stable": true, "transition_levels": [{"charges": "+2/0", "above_valence_band_eV": 0.76, "below_conduction_band_eV": 1.58}, {"charges": "0/-2", "above_valence_band_eV": 1.46, "below_conduction_band_eV": 0.88}], "formation_energy_with_fermi_level_at_valence_band_top_eV": {"+2": 0.93, "+1": 2.13, "0": 2.45, "-1": 4.01, "-2": 5.37}, "formation_energy_with_fermi_level_in_mid_gap_eV": 2.45, "growth_for_these_energies": {"favours_the_defect": "most", "chemical_potentials_from_elements_at_0_K_eV": {"Te": -1.06}, "in_equilibrium_with": ["elemental Zn"]}, "opposite_growth": {"chemical_potentials_from_elements_at_0_K_eV": {"Te": 0.0}, "in_equilibrium_with": ["elemental Te"], "adds_to_formation_energy_eV": 1.06}, "capture_of_a_carrier": {"charge_before": 1, "captures": "hole", "zero_phonon_line_eV": 1.2, "relaxation_energy_eV": 0.86, "mean_phonon_energy_meV": 11, "huang_rhys_factor": 74.5, "classical_barrier_to_nonradiative_capture_eV": 0.04, "emission_peak_if_radiative_eV": null, "emission_width_at_300_K_eV": null}}, "ground_state": {"method": "r²SCAN+rVV10", "program": "our DFT code", "energy_above_hull_meV_per_atom": 6, "magnetic_order": "none"}, "notes_on_the_results": {"notes": ["Aligned by the mean electrostatic potential, HSE06's valence-band top lies 0.25 eV below r²SCAN+rVV10's, and its conduction-band bottom 0.22 eV above r²SCAN+rVV10's, whose gap is 1.88 eV with the supercell's settings. These values leave out spin–orbit coupling, which narrows the ground state's gap by 0.28 eV. Unless it is said below, a deep level stays put while those edges move, so its depth changes by that edge's shift.", "The level (+2/0) takes more than one electron at once (negative U), and there the charge +1 lies 0.44 eV higher. The level (0/−2) takes more than one electron at once, but there the charge −1 lies 0.09 eV higher, so near that a negative U isn't shown.", "At a charge of +2, its 4 nearest Zn (at first 2.63 Å away) move about 0.6 Å outwards. At a charge of 0, one Zn atom nearby moves 1.2 Å towards the site, and then has 1 Zn at 2.45 Å and 2 Te at 2.79 Å. At a charge of −2, one Zn atom nearby moves 1.5 Å towards the site, and then has 1 Zn at 2.44 Å and 2 Te at 2.88 to 2.92 Å, while one other Zn atom moves 1.4 Å towards the site. At a charge of −3, with one unpaired electron and 58% of the atoms' spin on three Zn, one Zn atom nearby moves 2.7 Å, into the empty site, and then has 3 Zn at 2.32 to 2.46 Å.", "At a charge of +1 the defect can capture a hole from the valence-band top, which frees 1.20 eV. The atoms then move, by 8.7 amu^½ Å in mass-weighted distance, and give 0.86 eV to phonons, so the emission peaks at 0.35 eV. Of that relaxation, 0.05 eV is the correction for the cell's size, mostly for the ions' polarisation beyond it. The motion and its forces are only those within the cell. By the forces that set off that motion, the phonons' mean energy is 11 meV, and so the Huang–Rhys factor is 74. That makes the band 0.23 eV wide at half its height in the cold, and 0.50 eV at 300 K. The two states' parabolas cross 0.04 eV up, which is the classical barrier to capture without light. Any error in HSE06's gap passes into these energies. This capture is at the level (+2/+1), 1.20 eV above the valence-band top and 1.14 eV below the conduction-band bottom. That isn't among the levels above, since the state at a charge of +1 misses being stable by 0.44 eV where it comes nearest. In that state, with one unpaired electron and 44% of the atoms' spin on one Zn, its 4 nearest Zn (at first 2.63 Å away) move by up to 0.4 Å outwards and 0.3 Å inwards. Stiff modes rule the phonons' mean energy, so the Huang–Rhys factor is a lower bound. By these energies so much of what the capture frees goes to phonons that it would hardly give light, so its peak and width are only for information. In our tests in GaN, this method's emission peaks were 0.15 to 0.9 eV too low.", "At a charge of −3 the defect has more electrons than its kind usually holds. The extra electrons may be trapped on the host's atoms beside it, and no run shows whether they would be lower if trapped far away.", "A charge more negative than −2 would be unusual for this defect, and isn't counted. With the Fermi level at the conduction-band bottom, Zn on Te's site and a distant vacancy of Zn together cost 0.8 eV less, so there this vacancy may turn into such a pair. Whether a charge more negative than −2 is stable isn't known, since that turns on an energy that this method can't give.", "These numbers aren't settled, and are only for information. With the Fermi level at the valence-band top, the formation energy came out at 7.69 eV at a charge of −3 and 10.28 eV at −4. Counted from the valence-band top, the runs put the level (−2/−3) at 2.31 eV.", "At a charge of −3 it has in effect become Zn on Te's site beside a vacancy of Zn. No barrier to that change was calculated, so a plain vacancy may persist, with other levels. Only the nearest neighbours are listed, so longer bonds may be left out.", "The remaining notes are on the crystal's structure and ground state.", "The crystal lies 6 meV per atom above another structure of this formula, a measured one (COD 1540181) in space group F-43m."]}, "run_times": {"this_property": ["Our DFT code, r²SCAN single point, 2 runs (4 atoms): 5 s (108 k-points) and 8 s (486 k-points) on 4 vCPUs (AMD EPYC).", "Our DFT code, r²SCAN single point with band energies, 3 runs (4 atoms): from 5 s (108 k-points, bands at 3 k-points) to 9 s (108 k-points, bands at 64 k-points) on 4 vCPUs (AMD EPYC), summing to 21 s.", "Our DFT code, HSE06 single point with band energies (4 atoms, 108 k-points, bands at 2 k-points): 36 s on 16 vCPUs (AMD EPYC).", "Our DFT code, r²SCAN DFPT Γ-point phonons, permittivity and Born charges with their ground state (4 atoms, 196 k-points, 600-point k-mesh for the density and further k-points of its own for the field's response): 79 s on 4 vCPUs (AMD EPYC).", "pydefect, finite-size charge corrections, 26 runs: 2 to 3 s each on 4 vCPUs, summing to 55 s.", "Its runs, timed or not, include those on the perfect crystal, and any on an element, but not those behind its hull of competing phases."]}}